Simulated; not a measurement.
{"formula": "HfO2", "space_group": "P2_1/c", "property": "relaxed structure and ground state", "method": {"name": "HSEsol", "program": "dft", "in_general": "The crystal is relaxed with density functional theory in a plane-wave PAW code, using HSEsol, a hybrid of PBEsol with a quarter of exact exchange at short range, with spin. DFT starts from a learned potential's guess (PET-MAD or PET-OMat) where that lies near the starting structure, and from the starting structure too where the guess goes far. A few collinear magnetic orders are tried wherever a moment survives, and the relaxation keeps the starting symmetry unless such an order lowers it. All this is at 0 K, for perfectly ordered crystals, without zero-point energy, spin–orbit coupling, a Hubbard U or long-range dispersion forces. Here r²SCAN relaxes each crystal first and searches its magnetic orders. HSEsol then relaxes it again on a coarser k-mesh, and its energy is corrected to the usual mesh by the change that r²SCAN shows between the two. In HSE06, where we tested it, that leaves an error of about 2 meV per atom in an insulator, and up to 20 in a metal. Where both functionals give a crystal no moments and a gap of over 0.15 eV, and r²SCAN shows that the coarser mesh displaces its structure, that is corrected in the same way.", "caveats": ["HSEsol keeps HSE06's screening length, which HSE06's authors chose partly by its agreement with 13 solids' measured band gaps, and this crystal may have been among them."]}, "structure": {"cell": {"a": 5.084, "b": 5.151, "c": 5.247, "beta": 99.5}, "sites": [["Hf", "4e", 0.2236, 0.0414, 0.2922], ["O", "4e", 0.0514, 0.7422, 0.5198], ["O", "4e", 0.4287, 0.1639, 0.6576]], "relaxed_in": "HSEsol", "starting_structure": "a measured one from the Crystallography Open Database", "before_relaxation": {"space_group": "P2_1/c", "cell": {"a": 5.118, "b": 5.186, "c": 5.284, "beta": 99.35}, "sites": [["Hf", "4e", 0.2245, 0.0397, 0.292], ["O", "4e", 0.0513, 0.7419, 0.5199], ["O", "4e", 0.4258, 0.1684, 0.6533]]}}, "values": {"volume_Å3_per_atom": 11.29, "density_g_per_cm3": 10.32, "formation_energy_eV_per_atom": -3.738, "band_gap_eV": 5.64, "least_direct_gap_eV": 5.72, "magnetic_order": "none"}, "measured": ["Measured at an unlisted temperature: a = 5.118 Å, b = 5.186 Å, c = 5.284 Å and β = 99.35° (Journal of Solid State Chemistry 179, 512, 2006; COD 1528988). The relaxed volume is 2.1% smaller. In the measured cell, the relaxed fractional coordinates put every atom within 0.04 Å of its measured place."], "notes_on_the_results": {"notes": ["Relaxed HfO₂: space group P2_1/c, 12 atoms in the primitive cell, 11.29 Å³ per atom, 10.32 g/cm³", "Neighbours: Hf has 7 O at 2.03 to 2.22 Å. O1 has 4 Hf (1 at 2.13, 1 at 2.15 and 2 at 2.22 Å). O2 has 3 Hf (1 at 2.03, 1 at 2.04 and 1 at 2.12 Å). The shortest Hf–Hf distance is 3.29 Å.", "Formation energy: −3.738 eV per atom, from hcp Hf (space group P6_3/mmc) and O₂ molecules.", "Magnetism: no moments.", "r²SCAN had relaxed the crystal to 11.54 Å³ per atom.", "Band gap (HSEsol): 5.64 eV, indirect, from Γ to the zone-boundary point k = (0.5, 0, 0). The least direct gap is 5.72 eV, at a point near k = (0.45, 0, 0.13). On this structure r²SCAN's gap is 4.66 eV, and its least direct gap is 4.72 eV. Here k is in the reciprocal axes of the conventional cell."]}, "run_times": {"this_calculation": ["r²SCAN single point, 4 runs (12 atoms): from 6 s (3×3×3 k-mesh) to 34 s (72 k-points, spin-polarised) on 4 vCPUs, summing to 81 s.", "r²SCAN relaxation (12 atoms, 72 k-points, 7 steps): 47 s on 4 vCPUs (AMD EPYC).", "HSEsol relaxation (12 atoms, 3×3×3 k-mesh, 7 steps): 6.0 min on 16 vCPUs (AMD EPYC).", "r²SCAN single point with band energies (12 atoms, 72 k-points, bands at 136 k-points): 8 s on 16 vCPUs (AMD EPYC).", "r²SCAN single point with band energies, 3 runs (12 atoms, 72 k-points): from 10 s (bands at 10 k-points) to 17 s (bands at 22 k-points) on 4 vCPUs (Intel Xeon), summing to 38 s.", "HSEsol single point with band energies (12 atoms, 40 k-points, bands at 2 k-points): 23 s on 16 vCPUs (AMD EPYC).", "Together these used 1.9 vCPU-hours."]}}